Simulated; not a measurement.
{"formula": "BaAg2OsBr8", "space_group": "P-1", "property": "magnetic ground state among collinear orders", "method": {"name": "r²SCAN+rVV10", "program": "dft", "known_error": "On insulators without a U in our tests, it told rightly whether a magnet has a net moment or is an antiferromagnet in 124 of 135, missed measured ordered moments by 0.4 μB on average, and gave an order to 9 of 22 that really have none. Its competing phases and elements may have used any of our builds. Put on one zero, their energies agreed within 0.13 meV per atom in nine of ten, but about one magnetic run in fifty ended in another state."}, "notes": ["The moments are spins alone, and a site's is that within a sphere whose radius is about 0.4 of its atom's shortest bond. That holds only a third to three quarters of a 4d or 5d ion's spin.", "A label such as Br1 counts that element's sites, in the structure's order.", "The values with spin–orbit coupling rest on a further run, with no atom moved and the spins started along c. All the others leave it out.", "Without a U, the gap in r²SCAN+rVV10 of a compound with moments on an open d shell can be several times too narrow.", "The magnetic orders were compared without spin–orbit coupling, which is strong on Os, and can change which is lowest."], "caution": "Some of these results are doubtful; see the notes after them.", "values": {"magnetic_order": "antiferromagnetic", "kind_of_order_is_decided_in_this_method": true, "net_moment_μB_per_formula_unit": 0.0, "site_moments_μB": {"Os": [1.13, -1.13], "Br1": [0.06, -0.06]}, "with_spin_orbit": {"sizes_of_spin_moments_μB": {"Os": 1.0}}, "without_it_on_the_same_k_points": {"sizes_of_spin_moments_μB": {"Os": 1.13}}, "list_of_orders": [{"order": "spins opposed in none of the Os–Os pairs at 6.20 Å, all at 6.70 Å and none at 8.89 Å", "energy_meV_per_magnetic_atom": -22}, {"order": "the ground state's order (spins opposed in all of the Os–Os pairs at 6.20 Å, all at 6.70 Å and none at 8.89 Å)", "energy_meV_per_magnetic_atom": -22}, {"order": "spins opposed in all of the Os–Os pairs at 6.20 Å, all at 6.70 Å and all at 8.89 Å", "energy_meV_per_magnetic_atom": -21}, {"order": "spins opposed in none of the Os–Os pairs at 6.20 Å, all at 6.70 Å and all at 8.89 Å", "energy_meV_per_magnetic_atom": -21}, {"order": "parallel spins", "energy_meV_per_magnetic_atom": 0}]}, "structure": {"cell": {"a": 6.193, "b": 6.652, "c": 8.912, "alpha": 90.05, "beta": 90.6, "gamma": 110.29}, "sites": [["Ag", "2i", 0.0123, 0.5108, 0.2307], ["Ba", "1a", 0, 0, 0], ["Os", "1b", 0, 0, 0.5], ["Br", "2i", 0.2277, 0.7642, 0.4978], ["Br", "2i", 0.2576, 0.2341, 0.3061], ["Br", "2i", 0.2612, 0.2319, 0.6979], ["Br", "2i", 0.3052, 0.6939, 0.994]], "relaxed_in": "r²SCAN+rVV10", "starting_structure": "a calculated one from the Alexandria database"}, "ground_state": {"method": "r²SCAN+rVV10", "program": "dft", "energy_above_hull_meV_per_atom": 50}, "notes_on_the_results": {"notes": ["By their coarse meshes of k-points, the list's energies can be several meV off.", "Spins are opposed in all of the Os–Os pairs at 6.19 Å and in all at 6.65 Å. The spins form alternating (1 −1 0) layers, 5.3 Å apart. With its spins parallel, the net moment is 2.00 μB per formula unit, which counts the spin outside the spheres too.", "This is the lowest state found from 13 collinear starts. The list's distances and energies, per Os, are from rougher runs with fewer k-points, on the structure relaxed from parallel spins. With the two compared states relaxed and with the full k-points, this state lies 28 meV per Os below parallel spins. The order that is lowest in the list has no final run to set against this one, so the pattern of the opposed spins is in doubt. The list leaves out further states, from +0.8 up."]}}